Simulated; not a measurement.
{"formula": "KCaI2Br", "space_group": "P2_1/m", "property": "orbital make-up of the electronic states", "method": {"name": "r²SCAN+rVV10, with Löwdin's projections of the states", "program": "our DFT code", "known_error": "In our tests on 61 crystals, our DFT code and VASP agreed within 0.05 eV on a centre and 1 point on a share nine times in ten, but another choice of orbitals often changes a share by 10 to 60% of itself, and typically moves a centre by 0.1 eV, or by 0.3 for an early metal's d and 0.7 for a metal's p."}, "notes": ["Our DFT code projects the states on free atoms' orbitals, made orthogonal by Löwdin's method, and our own script averages over energy, so counts and shares are approximate.", "A shell's centre is the mean energy of the middle 80% of its filled states, over all its element's atoms, and its marks are the means around their 10% and 90% points. Its count includes its share of the bonds, so a formally empty shell has one too.", "Energies are from the valence-band top, and states are counted down to −17 eV. A shell may have gaps between its marks, so its centre is a mean and needn't be a level. Weight in a distant band can pull a mark far out, and the centre too.", "The shares of the highest filled and the lowest empty state are means over any states that are degenerate with them. Those within 0.3 eV can differ, since a flatter band nearby can outweigh that state.", "The rest of the states lies in shells that aren't named, such as most elements' outer s, or in no orbital, as between the atoms. Most metals' empty p shells aren't projected on, so their neighbours' counts and shares take in part of that weight.", "The empty d shell of Ca is projected on for the shares, and not for the counts.", "The d shell of Ca is wide enough to take in part of the neighbours' states, so its weight in the filled states can be too high.", "These states are calculated without spin–orbit coupling, which would split Br 4p and I 5p.", "The remaining notes are on the crystal's structure and ground state.", "The gap of a halide in r²SCAN+rVV10 is typically 25 to 35% too narrow, by our tests.", "With spin–orbit coupling a gap in r²SCAN+rVV10 is usually too narrow, so it needn't be nearer the real one than the gap without."], "structure": {"cell": {"a": 9.068, "b": 4.608, "c": 9.467, "beta": 98.96}, "sites": [["K", "2e", 0.1979, 0.25, 0.3786], ["Ca", "2e", 0.3334, 0.25, 0.8366], ["I", "2e", 0.5982, 0.25, 0.3664], ["I", "2e", 0.6912, 0.25, 0.9369], ["Br", "2e", 0.0434, 0.25, 0.6945]], "relaxed_in": "r²SCAN+rVV10", "starting_structure": "a calculated one from the Alexandria database"}, "values": {"filled_shells": {"K 3p": {"electrons_per_atom": 6.0, "centre_eV": -12.35, "lower_mark_eV": -12.5, "upper_mark_eV": -12.2}, "I 5p": {"electrons_per_atom": 5.7, "centre_eV": -1.24, "lower_mark_eV": -2.2, "upper_mark_eV": -0.3}, "Br 4p": {"electrons_per_atom": 5.8, "centre_eV": -1.12, "lower_mark_eV": -1.9, "upper_mark_eV": -0.4}}, "shares_within_0.3_eV_of_the_valence_band_top_percent": {"I 5p": 75, "Br 4p": 21, "Ca 3d": 2, "the rest": 1}, "shares_within_0.3_eV_of_the_conduction_band_bottom_percent": {"Ca 3d": 77, "I 5p": 3, "the rest": 20}, "shares_of_the_highest_filled_state_percent": {"I 5p": 79, "Br 4p": 20, "Ca 3d": 1, "the rest": 1}, "shares_of_the_lowest_empty_state_percent": {"Ca 3d": 74, "I 5p": 2, "the rest": 24}}, "ground_state": {"method": "r²SCAN+rVV10", "program": "our DFT code", "energy_above_hull_meV_per_atom": 43, "magnetic_order": "none"}, "notes_on_the_results": {"notes": ["The highest energy at which K 3p holds most of the states is −12.22 eV, and the next band begins 0.50 eV above that."]}, "run_times": {"this_property": ["Our DFT code, r²SCAN+rVV10 single point with density of states, 2 runs (10 atoms, 54 k-points, 504-point k-mesh for the density of states): 35 to 40 s each on 16 vCPUs (Intel Xeon).", "Of these, the runs added for the analysis of the shells (methods run: r²SCAN+rVV10) used 9.3 vCPU-minutes.", "Of these, the runs added for the analysis of the band edges (methods run: r²SCAN+rVV10) used 11 vCPU-minutes.", "A calculation may also rest on runs that weren't added for it."]}}